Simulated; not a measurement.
{"formula": "C6H3Ag2ClO4S", "space_group": "P2_1/c", "property": "relaxed structure and formation energy", "method": {"name": "r²SCAN+rVV10", "program": "dft", "known_error": "On molecular and organic crystals with hydrogen in our tests, none with a Hubbard U, it put 14 formation energies 0.1 eV per atom below their measured enthalpies, and made volumes 5% too small, on average. Its competing phases and elements may have used any of our builds. Put on one zero, their energies agreed within 0.13 meV per atom in nine of ten, but about one magnetic run in fifty ended in another state."}, "notes": ["The hull is built from a list of measured and predicted phases of these elements, in the same method. Most of those were relaxed by a learned potential and then loosely by DFT, which in a few left the potential's cell as it was.", "In our tests the cohesive energies of 22 transition metals missed by 0.4 eV per atom on average, and a compound carries its elements' errors in proportion.", "An organic compound can lie far above the hull and still keep, since its bonds change only over high barriers.", "The groups are judged by their atoms' distances, and leave out bonds to metals.", "A label such as Ag1 counts that element's sites, in the structure's order.", "Our list of phases has no other structure of this formula, so none was compared.", "r²SCAN+rVV10 puts Cu's and Ag's filled d levels too high, so such a compound's gap is typically 0.6 to 1.1 eV too narrow, and can close."], "values": {"formation_energy_eV_per_atom": -0.357, "energy_above_hull_meV_per_atom": 324, "cohesive_energy_eV_per_atom": 4.79, "band_gap_eV": 2.14, "gap_is_direct": true, "least_direct_gap_eV": 2.14, "density_g_per_cm3": 3.43, "volume_Å3_per_atom": 12.02, "magnetic_order": "none", "covalent_groups_of_non_metals_per_formula_unit": {"C6H3ClO4S": 1}, "dimensions_of_bonding": 2, "is_polar": false, "nearest_neighbours_Å": {"H–C": 1.08, "C–O": 1.31, "C–C": 1.38, "O–S": 1.46, "C–Cl": 1.74, "Ag–O": 2.29}, "neighbours": {"Ag1": "5 O at 2.29 to 2.60 Å and 1 Ag at 3.10 Å", "Ag2": "4 O at 2.31 to 2.50 Å, 1 C at 2.58 Å and 1 Ag at 3.10 Å [2 more C at 3.02 to 3.05 Å]", "H1, H2 and H3": "1 C at 1.08 to 1.09 Å", "C1": "1 O at 1.31 Å and 2 C at 1.42 Å", "C2": "2 C at 1.39 and 1.42 Å (122° apart) and 1 S at 1.76 Å", "C3": "1 H at 1.09 Å, 2 C at 1.39 and 1.42 Å (C–C–C 122°) and 1 Ag at 2.58 Å", "C4 and C6": "1 H at 1.08 Å and 2 C at 1.38 to 1.39 Å (C–C–C 119 to 120°)", "C5": "2 C at 1.38 and 1.39 Å (121° apart) and 1 Cl at 1.74 Å", "O1": "1 S at 1.49 Å and 3 Ag (1 at 2.46, 1 at 2.57 and 1 at 2.60 Å)", "O2": "1 S at 1.47 Å and 2 Ag at 2.37 and 2.44 Å", "O3": "1 C at 1.31 Å and 3 Ag (1 at 2.29, 1 at 2.31 and 1 at 2.50 Å)", "O4": "1 S at 1.46 Å and 1 Ag at 2.31 Å (S–O–Ag 123°)", "S": "3 O (1 at 1.46, 1 at 1.47 and 1 at 1.49 Å) and 1 C at 1.76 Å", "Cl": "1 C at 1.74 Å"}, "lowest_mixture_of_other_formulas": [{"formula": "(H3O)Cl·3H2O", "space_group": "P2_1", "share_of_atoms": 0.275, "formation_energy_eV_per_atom": -1.045, "structure_is_by_analogy": true}, {"formula": "C", "share_of_atoms": 0.275}, {"formula": "CO2", "space_group": "Pa-3", "share_of_atoms": 0.235, "formation_energy_eV_per_atom": -1.384, "structure_is_from": "the Materials Project"}, {"formula": "Ag5S2Cl", "space_group": "Pna2_1", "share_of_atoms": 0.131, "formation_energy_eV_per_atom": -0.257, "structure_is_by_analogy": true}, {"formula": "AgCl", "space_group": "Fm-3m", "share_of_atoms": 0.046, "formation_energy_eV_per_atom": -0.673, "structure_is_from": "the Materials Project"}, {"formula": "AgS2", "space_group": "Pa-3", "share_of_atoms": 0.039, "formation_energy_eV_per_atom": -0.093, "structure_is_by_analogy": true}], "energy_above_that_mixture_meV_per_atom": 324}, "measured": ["Measured at 295 K: a = 11.682 Å, b = 11.738 Å, c = 6.222 Å and β = 90.05° (Deng et al., Organometallics, 2011; COD 4064276). The relaxed volume is 4.2% smaller. In the measured cell, the relaxed fractional coordinates put every atom within 0.22 Å of its measured place.", "Measured: volume 12.55 Å³/atom (295 K, diffraction)."], "structure": {"cell": {"a": 11.687, "b": 11.706, "c": 5.98, "beta": 92.59}, "sites": [["Ag", "4e", 0.0299, 0.1398, 0.2843], ["Ag", "4e", 0.1469, 0.6495, 0.6175], ["H", "4e", 0.3108, 0.7294, 0.9182], ["H", "4e", 0.3065, 0.1892, 0.5259], ["H", "4e", 0.4364, 0.6058, 0.6983], ["C", "4e", 0.2304, 0.5914, 0.0892], ["C", "4e", 0.2336, 0.0289, 0.6176], ["C", "4e", 0.3054, 0.637, 0.9323], ["C", "4e", 0.3073, 0.098, 0.5005], ["C", "4e", 0.3773, 0.0492, 0.3469], ["C", "4e", 0.3782, 0.5681, 0.8134], ["O", "4e", 0.0216, 0.076, 0.6953], ["O", "4e", 0.1526, 0.0468, 0.0195], ["O", "4e", 0.1646, 0.6586, 0.2035], ["O", "4e", 0.1672, 0.2184, 0.7912], ["S", "4e", 0.1386, 0.0973, 0.7943], ["Cl", "4e", 0.4616, 0.1377, 0.1887]], "relaxed_in": "r²SCAN+rVV10", "before_relaxation": {"source": "a measured one from the Crystallography Open Database", "space_group": "P2_1/c", "cell": {"a": 11.682, "b": 11.738, "c": 6.222, "beta": 90.05}, "sites": [["Ag", "4e", 0.0407, 0.13, 0.2994], ["Ag", "4e", 0.1537, 0.6502, 0.6016], ["H", "4e", 0.3062, 0.714, 0.9029], ["H", "4e", 0.3074, 0.1753, 0.5224], ["H", "4e", 0.4285, 0.5996, 0.7159], ["C", "4e", 0.2268, 0.5915, 0.0832], ["C", "4e", 0.231, 0.0276, 0.6128], ["C", "4e", 0.305, 0.6359, 0.9279], ["C", "4e", 0.3059, 0.0972, 0.4979], ["C", "4e", 0.3778, 0.0487, 0.3469], ["C", "4e", 0.3783, 0.5675, 0.8148], ["O", "4e", 0.0211, 0.0781, 0.7053], ["O", "4e", 0.1512, 0.0435, 0.0045], ["O", "4e", 0.1585, 0.6594, 0.1948], ["O", "4e", 0.1665, 0.2159, 0.7926], ["S", "4e", 0.1369, 0.0964, 0.7927], ["Cl", "4e", 0.4662, 0.137, 0.1949]]}}, "notes_on_the_results": {"notes": ["DFT reaches this structure both by itself and after a learned potential has taken the relaxation's first steps. No distortion of lower symmetry was looked for, except any that an order of spins or orbitals brings, so the crystal may be unstable against one.", "Through its 5 O, Ag1 shares edges with 2 Ag, and corners with 3 Ag (Ag–O–Ag 81 to 113°) and 4 S. Through its 4 O, Ag2 shares an edge with 1 Ag, and corners with 5 Ag (Ag–O–Ag 81 to 113°) and 2 S. Through its 3 O, S shares corners with 6 Ag. That count leaves out C and Cl.", "The strongest bonds, judged by their lengths, form layers, and the shortest contact between those is H–Cl at 2.68 Å. Between atoms other than H it is C–C at 3.44 Å.", "The formation energy is relative to fcc Ag, H₂ molecules, graphite, O₂ molecules, orthorhombic S₈ and Cl₂ molecules.", "The relaxed crystal is itself among the listed phases, and the Materials Project or the COD lists a sample in its space group.", "No moments survive from a start with parallel spins.", "The band gap is direct, at the zone-boundary point k = (0.5, 0, 0). The conduction bands are as low at Γ, to within 0.01 eV. Here k is in the reciprocal axes of the conventional cell."]}, "run_times": {"relaxation_and_ground_state": ["The learned potential PET-MAD, first guess at the structure, which DFT may not use (68 atoms): 35 s on 4 vCPUs (AMD EPYC).", "r²SCAN+rVV10 single point, 2 runs (68 atoms, 12 k-points, spin-polarised): 19 to 24 s each on 16 vCPUs (AMD EPYC).", "r²SCAN+rVV10 relaxation, 3 runs (68 atoms): from 69 s (8 k-points, 4 steps) to 3.9 min (12 k-points, 13 steps) on 4 vCPUs, summing to 6.3 min.", "r²SCAN+rVV10 relaxation (68 atoms, 60 k-points, 2 steps): 24 s on 16 vCPUs (AMD EPYC).", "r²SCAN+rVV10 single point with band energies (68 atoms, 12 k-points, bands at 62 k-points): 65 s on 16 vCPUs (AMD EPYC).", "r²SCAN+rVV10 single point with band energies (68 atoms, 12 k-points, bands at 21 k-points): 4 s on one H100 GPU.", "Together these used 63 vCPU-minutes and 4 s of an H100."]}}